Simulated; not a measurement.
{"formula": "YZnAl4", "space_group": "Cmcm", "property": "optical response and colour of a metal", "method": {"name": "r²SCAN", "program": "dft", "known_error": "In our tests on 21 metals, its reflectance near 633 nm missed the measured one by 4 percentage points in the median, but by 19 to 28 in copper, TiN and AuAl₂, and in an earlier test by 38 in VN."}, "notes": ["The spectrum is that of independent particles, without local fields or spin–orbit coupling. The free electrons' damping isn't calculated, but taken as 0.1 eV. The transitions between bands are smeared by 0.1 eV, and their lifetimes, which would smooth peaks and dips, are left out.", "A reflectance is a flat surface's at normal incidence, and the colour is that of its mirror reflection in daylight. They and ε are means over polarisations. The film is free-standing and has that mean ε, and the sunlight is AM1.5G. The sphere is far smaller than the wavelength, and a value for a range is a mean over photon energy. The dip is the lowest clear local minimum from 390 to 750 nm, and its place is only rough.", "The lowest plasmon is taken as the first energy at which ε₁ rises through zero with an ε₂ under 2, or under 5 if that zero is sharp. The strongest peak of energy loss can lie far higher. Over 8 eV ε₁ often grazes zero, so the plasmon can be many eV wide, and another zero could have counted. Its energy hasn't been tested against measurement."], "structure": {"cell": {"a": 4.024, "b": 15.875, "c": 6.862}, "sites": [["Y", "4c", 0, 0.3873, 0.25], ["Zn", "4c", 0, 0.7403, 0.25], ["Al", "4a", 0, 0, 0], ["Al", "4c", 0, 0.5768, 0.25], ["Al", "8f", 0, 0.1749, 0.0604]], "relaxed_in": "r²SCAN", "starting_structure": "a calculated one from the Alexandria database"}, "values": {"unscreened_plasma_energy_of_free_electrons_eV": 4.55, "least_unscreened_plasma_energy_over_polarisations_eV": 4.07, "polarisation_of_plasmon_and_onset": "along c", "lowest_plasmon_eV": 14.48, "interband_onset_eV": null, "reflectance_percent": {"450 nm": 67, "550 nm": 66, "633 nm": 65, "650 nm": 65}, "permittivity_at_633_nm": {"ε1": -7.8, "ε2": 29}, "dip_in_reflectance": {"wavelength_nm": 620, "reflectance_percent": 65}, "interband_ε2": {"0.5 eV": 102, "0.75 eV": 82, "1 eV": 72, "1.25 eV": 54, "1.5 eV": 39, "2 eV": 29, "3 eV": 20, "5 eV": 5.0}, "plasmonic_quality_−ε1/ε2_at_633_nm": 0.26, "colour_CIELAB": {"L*": 85, "a*": 0, "b*": -1, "C*": 1}, "sunlight_absorbed_by_an_opaque_piece_percent": 30, "daylight_through_a_10_nm_film_percent": 13, "width_of_hyperbolic_range_eV": 0.0, "absorption_of_a_small_sphere_in_water_um2_per_um3": {"400 to 700 nm": 9.5, "700 to 1350 nm": 3.0}, "mean_interband_ε2_from_800_to_2500_nm": 68}, "ground_state": {"method": "r²SCAN", "program": "dft", "energy_above_hull_meV_per_atom": 95, "magnetic_order": "none"}, "notes_on_the_results": {"notes": ["The free electrons' plasma energy is 4.55 eV (4.8 along a, 4.1 along b and 4.8 along c). The plasmon is given for light polarised along c, where the crystal conducts best. With the transitions between bands, the lowest plasmon lies at 14.48 eV, where that polarisation's ε₁ rises through zero and ε₂, with the free electrons' part, is 0.22.", "For light polarised along c, the ε₂ of the transitions between bands is already over 1 at 0.3 eV, the lowest energy that is looked at, so no onset is given. A clear window, in which it stays under 1 just above the plasmon, is looked for only where the plasmon lies under 5 eV.", "At 633 nm, depending on the polarisation, it reflects 60% along a, 68% along b and 67% along c, a contrast of 7 points by the unrounded values.", "The absorption of a small sphere of it in water has no strong, clear peak between 0.5 and 5 eV, but rises to 58 μm² per μm³ by 5 eV. The sphere's plasmon needs ε₁ near −3.5 and a small ε₂.", "From 0.43 eV to 0.70 eV, ε₁ is negative for one polarisation and positive for another. But to count as hyperbolic it has to be larger in size than ε₂ in both, and no such range is 0.05 eV wide. Within that stretch it comes nearest at 0.52 eV, where ε is −62 + 111i along a, 13 + 119i along b and −31 + 114i along c."]}, "run_times": {"this_property": ["r²SCAN single point with independent-particle optics (12 atoms, 360 k-points, 180-point k-mesh for the optics, 112 bands, k·p interpolation between the k-points): 1.9 min on 4 vCPUs (AMD EPYC)."]}}